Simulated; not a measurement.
{"formula": "NiAl8", "space_group": "I4/mmm", "property": "optical response and colour of a metal", "method": {"name": "r²SCAN", "program": "dft", "known_error": "In our tests on 21 metals, its reflectance near 633 nm missed the measured one by 4 percentage points in the median, but by 19 to 28 in copper, TiN and AuAl₂, and in an earlier test by 38 in VN."}, "notes": ["The spectrum is that of independent particles, without local fields or spin–orbit coupling. The free electrons' damping isn't calculated, but taken as 0.1 eV. The transitions between bands are smeared by 0.1 eV, and their lifetimes, which would smooth peaks and dips, are left out.", "A reflectance is a flat surface's at normal incidence, and the colour is that of its mirror reflection in daylight. They and ε are means over polarisations. The film is free-standing and has that mean ε, and the sunlight is AM1.5G. The sphere is far smaller than the wavelength, and a value for a range is a mean over photon energy. The dip is the lowest clear local minimum from 390 to 750 nm, and its place is only rough.", "The lowest plasmon is taken as the first energy at which ε₁ rises through zero with an ε₂ under 2, or under 5 if that zero is sharp. The strongest peak of energy loss can lie far higher. Over 8 eV ε₁ often grazes zero, so the plasmon can be many eV wide, and another zero could have counted. Its energy hasn't been tested against measurement."], "values": {"unscreened_plasma_energy_of_free_electrons_eV": 8.26, "least_unscreened_plasma_energy_over_polarisations_eV": 7.81, "polarisation_of_plasmon_and_onset": "along c", "lowest_plasmon_eV": 16.39, "interband_onset_eV": null, "reflectance_percent": {"450 nm": 75, "550 nm": 76, "633 nm": 79, "650 nm": 80}, "permittivity_at_633_nm": {"ε1": -29, "ε2": 28}, "dip_in_reflectance": {"wavelength_nm": 450, "reflectance_percent": 75}, "interband_ε2": {"0.5 eV": 164, "0.75 eV": 71, "1 eV": 81, "1.25 eV": 46, "1.5 eV": 35, "2 eV": 26, "3 eV": 18, "5 eV": 3.8}, "plasmonic_quality_−ε1/ε2_at_633_nm": 1.0, "colour_CIELAB": {"L*": 90, "a*": 1, "b*": 1, "C*": 1}, "sunlight_absorbed_by_an_opaque_piece_percent": 18, "daylight_through_a_10_nm_film_percent": 11, "width_of_hyperbolic_range_eV": 0.0, "absorption_of_a_small_sphere_in_water_um2_per_um3": {"400 to 700 nm": 6.7, "700 to 1350 nm": 1.5}, "mean_interband_ε2_from_800_to_2500_nm": 69}, "structure": {"cell": {"a": 8.334, "c": 3.889}, "sites": [["Ni", "2a", 0, 0, 0], ["Al", "8h", 0.3405, 0.3405, 0], ["Al", "8i", 0.3261, 0, 0]], "relaxed_in": "r²SCAN", "starting_structure": "a calculated one from the Alexandria database"}, "ground_state": {"method": "r²SCAN", "program": "dft", "energy_above_hull_meV_per_atom": 84, "magnetic_order": "none"}, "notes_on_the_results": {"notes": ["The free electrons' plasma energy is 8.26 eV (7.8 across c and 9.1 along c). The plasmon is given for light polarised along c, where the crystal conducts best. With the transitions between bands, the lowest plasmon lies at 16.39 eV, where that polarisation's ε₁ rises through zero and ε₂, with the free electrons' part, is 0.14.", "For light polarised along c, the ε₂ of the transitions between bands is already over 1 at 0.3 eV, the lowest energy that is looked at, so no onset is given. A clear window, in which it stays under 1 just above the plasmon, is looked for only where the plasmon lies under 5 eV.", "At 633 nm, depending on the polarisation, it reflects 79% across c and 81% along c, a contrast of 3 points by the unrounded values.", "The absorption of a small sphere of it in water has no strong, clear peak between 0.5 and 5 eV, but rises to 42 μm² per μm³ by 5 eV. The sphere's plasmon needs ε₁ near −3.5 and a small ε₂."]}, "run_times": {"this_property": ["r²SCAN single point with independent-particle optics (9 atoms, 648 k-points, 70 bands, k·p interpolation between the k-points): 53 s on 4 vCPUs (AMD EPYC)."]}}